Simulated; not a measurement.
{"what": "The passage of one Cs atom through monolayer h-BN with a six-atom hole (one ring).", "series": ["Metals through monolayer h-BN with a six-atom hole (one ring) (the metal changes)", "Cs through openings in monolayer h-BN (the opening changes)", "Cs through sheets with a six-atom hole (one ring) (the sheet changes)"], "method": "Plane-wave PAW DFT in our DFT code, with a smooth cutoff about 510 eV, Gaussian smearing of 0.01 eV, a dipole correction and a search for lower electronic states at each minimum and top. Structures, and every value that names no other method, are from r²SCAN+rVV10 on Γ alone, at its own lattice constant. The values of HSE06+rVV10, rev-vdW-DF2, RPBE are single points at those structures, and not their own minima or saddles. HSE06's rVV10 has our DFT code's own fitted damping. RPBE has no dispersion. The periodic cell is neutral, with one guest, and the sheet free-standing, with no substrate, metal film or field. Energies are static, with no zero-point or thermal terms, and with collinear spin and no spin–orbit coupling.", "search": "The learned potential PET-MAD-S 1.6 proposed the structures: it dropped the atom on up to ten spots of each face (or of one, where they're alike) and put it at 16 random places in the sheet, all within 3.5 Å of the defect's middle, and relaxed 2 ways through, of which 1 had its minima relaxed in DFT. The minima and tops given here were then relaxed in r²SCAN+rVV10, with every atom free and the cell fixed, the tops by a climbing elastic band. The atom was also dropped into the widest channel in r²SCAN+rVV10 itself. The path is the lowest over all those hops, which may be joined through copies by symmetry. Hops that looked far lower than the highest weren't climbed. No path was tried on which the atom stays behind in place of one of the sheet's, so a lower route may exist.", "lab_check": "The barriers are unchecked, as we found no measured one for a metal's passage through a known opening. Against related measurements, mostly on supported sheets or bulk crystals, r²SCAN+rVV10 missed two of our marks. Taking a top under the free atom's energy plus 0.3 eV as passable, it gave 4 of 5 reported outcomes (3 of them inferred with DFT's help), but not the only one that was blocked, Au at bilayer silica. For K on graphene it gave a binding 46% (0.46 eV) stronger, and a height just over 7% lower, than those on graphite, against marks of 25% and 7%. It met our marks on 6 bond lengths in graphene's holes (1.2% off on average; 4 are EXAFS fits of N-doped carbon powders) and on adatoms' sites and magnetism (5 of 6 right, but not Co's site).", "known_errors": "The search can miss a lower path or minimum. A second one, with other random starts and twice the effort, moved 5 of 58 random cases' barriers by over 0.1 eV: one down by 0.4 eV (53%), and four up by 8 to 14%. Another learned potential led DFT to a barrier over 0.1 eV lower in 2 of 27 (by 4 to 5%), and to such a deeper minimum in 1 of 28 (by 7% of its binding). Cells about twice as large moved 10 barriers by 0.05 eV on average (1.5% of their mean, but 45% of the smallest), and their binding energies by up to 7%, though the cases that depend most on the k-mesh weren't among them. In 4 cases VASP, on the same structures, differed by up to 0.02 eV in the barrier (at most 8%) and up to 0.13 eV in the binding energy (29% of that one).", "definitions": "A minimum counts if the guest has pulled none of the sheet's atoms from its place and lies within 4.3 Å of the defect's axis, or else only where no other was found. A landing is the lowest such one that an atom dropped from that side relaxed into, which can lie within the sheet, or at which the proposed paths stopped at over 0.5 Å from the middle on that side, if the way from there has the same top. A barrier is the path's top over that landing, so it leaves out the energy to get away again afterwards. The binding energy is the free atom's and the empty sheet's, less that of the deepest minimum that counts, which needn't lie on the path. A height is over the sheet's middle plane, as that lies about the atom. The solid metal is bcc Cs.", "empty_sheet": {"cell": "B33N33", "unstrained_lattice_constant_A": 2.499, "faces_are_alike": true, "widest_straight_channel_radius_to_the_nuclei_A": 2.84, "buckling_A": 0.01, "cell_moment_muB": {"r²SCAN+rVV10": 0.0, "HSE06+rVV10": 0.0, "rev-vdW-DF2": 0.0, "RPBE": 0.0}, "highest_filled_and_lowest_empty_level_from_the_upper_vacuum_eV": {"r²SCAN+rVV10": [-5.41, -2.42], "HSE06+rVV10": [-6.14, -2.23]}, "about": "This is the lowest form that was found from starts near the plain cut. One whose atoms have hopped to other sites could be lower.", "largest_move_as_the_opening_relaxed_A": 0.33}, "free_atom_moment_muB": {"r²SCAN+rVV10": 1.0, "HSE06+rVV10": 1.0, "rev-vdW-DF2": 1.0, "RPBE": 1.0}, "outcome": "In r²SCAN+rVV10 the opening holds the atom 3.0 eV more tightly than the perfect sheet does, so getting away costs more than passing.", "energies": {"barrier_from_above_eV": {"r²SCAN+rVV10": 0.25, "HSE06+rVV10": 0.21, "rev-vdW-DF2": 0.27, "RPBE": 0.41}, "binding_energy_eV": {"r²SCAN+rVV10": 3.28, "HSE06+rVV10": 3.19, "rev-vdW-DF2": 2.9, "RPBE": 2.46}, "top_over_the_free_atom_eV": {"r²SCAN+rVV10": -3.03, "HSE06+rVV10": -2.97, "rev-vdW-DF2": -2.63, "RPBE": -2.05}, "deepest_minimum_over_the_solid_metal_eV": {"r²SCAN+rVV10": -2.5}, "top_over_the_solid_metal_eV": {"r²SCAN+rVV10": -2.25}, "deepest_minimum_over_an_adatom_on_the_perfect_sheet_eV": {"r²SCAN+rVV10": -3.0, "HSE06+rVV10": -2.91, "rev-vdW-DF2": -2.6, "RPBE": -2.56}, "top_over_an_adatom_on_the_perfect_sheet_eV": {"r²SCAN+rVV10": -2.75, "HSE06+rVV10": -2.69, "rev-vdW-DF2": -2.33, "RPBE": -2.15}}, "agreement": {"barrier_from_above": "The 4 functionals span 0.20 eV (80% of r²SCAN+rVV10's value), and agree on the sign.", "binding_energy": "The 4 functionals span 0.82 eV (25% of r²SCAN+rVV10's value), and agree on the sign.", "top_over_the_free_atom": "The 4 functionals span 0.98 eV (32% of r²SCAN+rVV10's value), and agree on the sign."}, "rates": {"about": "log₁₀ of the passages a second of an atom at the upper landing, by Arrhenius's law with an assumed, and not calculated, attempt frequency of 10¹³ per second. It leaves out getting away on the far side, and the atom's leaving by easier ways.", "at_100_C": {"r²SCAN+rVV10": 9.6, "HSE06+rVV10": 10.2, "rev-vdW-DF2": 9.4, "RPBE": 7.5, "spread_in_decades": 2.7}, "at_400_C": {"r²SCAN+rVV10": 11.1, "HSE06+rVV10": 11.4, "rev-vdW-DF2": 11.0, "RPBE": 9.9, "spread_in_decades": 1.5}}, "landing_from_above": {"height_A": 1.35, "nearest_neighbours_A": {"N": [3.06, 3.06, 3.21], "B": [3.16]}, "guest_hirshfeld_moment_muB": 0.12, "guest_bader_charge_e": 0.82, "largest_move_of_a_sheet_atom_A": 0.27, "cell_moment_muB": {"r²SCAN+rVV10": 1.0, "HSE06+rVV10": 1.0, "rev-vdW-DF2": 1.0, "RPBE": 1.0}, "highest_filled_and_lowest_empty_level_from_the_upper_vacuum_eV": {"r²SCAN+rVV10": [-3.54, -2.29], "HSE06+rVV10": [-4.05, -2.09]}}, "top_of_the_path": {"height_A": -0.03, "nearest_neighbours_A": {"N": [2.87, 2.88, 2.89], "B": [3.03, 3.28, 3.28]}, "guest_hirshfeld_moment_muB": 0.12, "guest_bader_charge_e": 0.82, "largest_move_of_a_sheet_atom_A": 0.43, "cell_moment_muB": {"r²SCAN+rVV10": 1.0, "HSE06+rVV10": 1.0, "rev-vdW-DF2": 1.0, "RPBE": 1.0}, "highest_filled_and_lowest_empty_level_from_the_upper_vacuum_eV": {"r²SCAN+rVV10": [-3.76, -2.63], "HSE06+rVV10": [-4.26, -2.45]}, "energy_of_bending_the_sheet_alone_eV": 0.67}, "path": {"about": "From above to below, in r²SCAN+rVV10. Energies count from the landing from above, and the images' include the smearing's entropy.", "steps": [{"minimum_eV": 0.0, "height_A": 1.35, "nearest_neighbours_A": {"N": [3.06, 3.06, 3.21], "B": [3.16]}}, {"hop": "climbed", "top_eV": 0.25, "images_height_A": [1.35, 1.06, -0.03, -0.93, -1.34, -1.35], "images_eV": [0.0, 0.05, 0.25, 0.07, 0.0, 0.0], "images_cell_moment_muB": [1.0, 1.0, 1.0, 1.0, 1.0, 1.0]}, {"minimum_eV": 0.0, "height_A": -1.35, "nearest_neighbours_A": {"N": [3.06, 3.06, 3.21], "B": [3.16]}}], "crosses_this_far_from_the_axis_A": 0.0}, "structures": {"about": "Cartesian positions in Å, from r²SCAN+rVV10, of the guest and of 24 of the sheet's atoms about its way.", "cell": [[14.996, 0.0, 0.0], [-7.498, 12.987, 0.0], [0.0, 0.0, 14.0]], "empty": ["B -1.15 3.59 0.00", "N 0.00 2.84 0.00", "N -1.25 5.06 0.00", "B 2.54 -2.80 0.00", "N 3.76 -3.61 0.00", "N 2.46 -1.42 0.00", "B 2.79 1.61 0.00", "N 3.77 0.70 0.00", "B 1.15 3.59 0.00", "N 2.49 2.91 0.01", "N 1.25 5.06 0.00", "B 3.69 -0.80 0.00", "N 5.00 -1.45 0.00", "N -3.76 -3.61 0.00", "N -5.00 -1.45 0.00", "N -3.77 0.70 0.00", "B -2.54 -2.80 0.00", "N -1.28 -3.61 0.00", "B -3.69 -0.80 0.00", "N -2.46 -1.42 0.00", "B -2.79 1.61 0.00", "N -2.49 2.91 -0.01", "B 0.00 -3.22 0.00", "N 1.28 -3.61 0.00"], "landing_from_above": ["Cs 0.00 -0.09 1.39", "B -1.16 3.59 0.00", "N 0.00 2.83 0.05", "N -1.24 5.05 -0.03", "B 2.49 -2.83 0.09", "N 3.75 -3.61 0.04", "N 2.47 -1.42 0.17", "B 2.84 1.63 -0.05", "N 3.78 0.69 0.00", "B 1.16 3.59 -0.01", "N 2.49 2.91 -0.05", "N 1.24 5.05 -0.04", "B 3.70 -0.82 0.07", "N 5.01 -1.46 0.02", "N -3.75 -3.61 0.02", "N -5.01 -1.46 0.02", "N -3.78 0.69 0.01", "B -2.49 -2.83 0.08", "N -1.25 -3.62 0.05", "B -3.70 -0.82 0.07", "N -2.47 -1.42 0.16", "B -2.84 1.63 -0.03", "N -2.49 2.91 -0.03", "B 0.00 -2.96 0.07", "N 1.25 -3.62 0.06"], "top_of_the_path": ["Cs 0.00 0.01 -0.04", "B -1.16 3.62 0.22", "N 0.00 2.88 0.29", "N -1.25 5.07 0.15", "B 2.49 -2.84 -0.17", "N 3.75 -3.62 -0.10", "N 2.48 -1.44 -0.12", "B 2.84 1.64 0.12", "N 3.77 0.69 0.05", "B 1.16 3.62 0.21", "N 2.49 2.92 0.17", "N 1.25 5.07 0.14", "B 3.70 -0.82 -0.04", "N 5.00 -1.46 -0.04", "N -3.75 -3.62 -0.11", "N -5.00 -1.46 -0.04", "N -3.77 0.69 0.06", "B -2.50 -2.84 -0.18", "N -1.26 -3.64 -0.26", "B -3.70 -0.82 -0.05", "N -2.48 -1.44 -0.13", "B -2.84 1.64 0.13", "N -2.49 2.92 0.18", "B 0.00 -3.00 -0.37", "N 1.26 -3.64 -0.25"]}, "run_times": ["relaxation with r²SCAN+rVV10 in our DFT code (2 atoms): 4 s on 8 vCPUs (AMD EPYC).", "starting structures, relaxed by the learned potential PET-MAD-S 1.6 (66 atoms): 75 s on 4 vCPUs (AMD EPYC).", "r²SCAN+rVV10 relaxations in our DFT code, with searches for lower electronic states, 21 runs (66 to 67 atoms): 25 to 589 s each on 16 vCPUs (AMD EPYC, Intel Xeon).", "a search for resting places and paths, by the learned potential PET-MAD-S 1.6 (67 atoms): 295 s on 8 vCPUs (AMD EPYC).", "r²SCAN+rVV10 climbing elastic band in our DFT code, with a search for lower electronic states at its top (67 atoms): 1,143 s on 16 vCPUs (Intel Xeon).", "single points in our DFT code, with searches for lower electronic states, by r²SCAN+rVV10, rev-vdW-DF2, RPBE, 4 runs (1 to 67 atoms): 45 to 86 s each on 16 vCPUs (AMD EPYC).", "HSE06+rVV10 single point in our DFT code, started from r²SCAN+rVV10's, with searches for lower electronic states, 2 runs (67 atoms): 16 to 18 s each on one H100.", "single points in our DFT code, with searches for lower electronic states, by r²SCAN+rVV10 (66 atoms): 78 s on 16 vCPUs (AMD EPYC 9755).", "HSE06+rVV10 single point in our DFT code, started from r²SCAN+rVV10's, with searches for lower electronic states, 2 runs (1 to 66 atoms): 12 to 21 s each on one H200.", "r²SCAN+rVV10 relaxation of the solid metal in our DFT code (1 atoms): 27 s on 8 vCPUs (AMD EPYC)."]}